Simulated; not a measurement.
{"material": "amorphous Ga₀.₅Y₀.₅O₀.₉₁N₀.₃₉ on 4H-SiC", "family": "amorphous insulators on GaN and silicon carbide", "design": {"channel": "4H-SiC", "host": "Ga", "guest": "Y", "share": 0.5, "nitrogen": 0.3}, "what": "one periodic stack of amorphous Ga₀.₅Y₀.₅O₀.₉₁N₀.₃₉ and 4H-SiC(0001), with two interfaces", "formula": "Ga24Y24C120H24N22O51Si120", "method": "Quenched from the melt with the learned potential PET-MAD, and partly relaxed in r²SCAN with the channel's inner planes held. The barriers use this stack's line-up, HSE06 edges for the channel, and dielectric-dependent PBE0 edges for the vibrating glass. The channel is two mirrored halves, whose backs are capped with hydrogen and face each other across a gap.", "check_against_measurements": {"summary": "Barriers for holes were compared with 18 photoemission values from three groups, mostly of simple oxides on GaN. A change of insulator within one group's values was 0.63 eV off, against 1.03 eV for predicting no change, but among the metal oxides alone it was hardly better than predicting no change. Barriers for electrons failed the same check (1.6 eV off, no better than no change), and oxynitrides, the interface's own dipole and the other properties are unchecked.", "properties": {"barrier for holes": {"bar": "missed, with an error in a change of 0.63 eV, where 0.5 was allowed and predicting no change gives 1.03", "least_change_taken_as_resolved": "0.65 eV"}}, "failed": {"barrier for electrons": "an error in a change of 1.63 eV, against a bar of 0.50 and 1.60 for predicting no change"}}, "known_limit": "Against 12 measured cases on GaN and SiC, ten of this method's conduction edges were within about 0.8 eV, as often high as low. MgO's was about 3 eV too low, and that of an oxide of Al and Ti 1.5 eV too high. So a change in the barrier for electrons between insulators was no better than predicting none.", "caveats": ["By our own rule, a cell is partly crystallised if its cations' strongest Bragg peak is over half a perfect crystal's. Glassy ones have 0.15 to 0.4 of it, and some lie between.", "The hybrid's gaps of these glasses can miss those of real films by about 2 eV either way. Silica's is 9.9 eV against a measured 8.9 (Afanas'ev and Stesmans, 2000), and MgO's barriers on GaN are 2.3 eV for holes and 0.1 for electrons, against a measured 1.2 and 2.8 (Supardan and colleagues, 2019)."], "quench_ps": 13.8, "partly_crystallised": false, "strongest_bragg_peak_of_the_cations": 0.22, "barriers_ev": {"electrons": -0.372, "holes": 1.053}, "r2scan_gap_at_one_k_point_ev": 0.055, "largest_force_left_ev_angstrom": 0.322, "structure_from_learned_potential": {"lattice_angstrom": [[9.228, 5.328, 0.0], [-9.228, 5.328, 0.0], [0.0, 0.0, 46.7]], "sites_fractional": [["Si", 0.9985, 0.507, 0.5898], ["Si", 0.1613, 0.8424, 0.5869], ["Si", 0.9917, 0.0101, 0.5892], ["Si", 0.1729, 0.3394, 0.5847], ["Si", 0.335, 0.6678, 0.5875], ["Si", 0.3319, 0.1747, 0.588], ["Si", 0.4995, 0.5041, 0.5867], ["Si", 0.6641, 0.8343, 0.5871], ["Si", 0.4945, 0.002, 0.589], ["Si", 0.6648, 0.336, 0.5879], ["Si", 0.8303, 0.6695, 0.5876], ["Si", 0.8235, 0.1658, 0.5851], ["C", 0.1665, 0.6728, 0.575], ["C", 0.3304, 0.0058, 0.574], ["C", 0.1654, 0.1694, 0.573], ["C", 0.3359, 0.5056, 0.5719], ["C", 0.4983, 0.8367, 0.574], ["C", 0.4982, 0.3369, 0.5736], ["C", 0.6653, 0.6691, 0.5733], ["C", 0.8273, 0.0013, 0.5726], ["C", 0.6594, 0.1679, 0.5727], ["C", 0.8327, 0.5035, 0.5739], ["C", 0.9944, 0.839, 0.5742], ["C", 0.9993, 0.337, 0.5747], ["Si", 0.1664, 0.6677, 0.5339], ["Si", 0.3331, 0.0014, 0.5336], ["Si", 0.1665, 0.1663, 0.5331], ["Si", 0.3342, 0.5012, 0.5324], ["Si", 0.4998, 0.8343, 0.5336], ["Si", 0.4994, 0.3335, 0.5333], ["Si", 0.6665, 0.6669, 0.5331], ["Si", 0.8325, 0.9998, 0.5329], ["Si", 0.6647, 0.1665, 0.5331], ["Si", 0.8335, 0.5005, 0.5336], ["Si", 0.9989, 0.8344, 0.5336], ["Si", 0.9997, 0.3344, 0.5336], ["C", 0.1667, 0.5, 0.5195], ["C", 0.3333, 0.8333, 0.5195], ["C", 0.1667, 1.0, 0.5195], ["C", 0.3333, 0.3333, 0.5195], ["C", 0.5, 0.6667, 0.5195], ["C", 0.5, 0.1667, 0.5195], ["C", 0.6667, 0.5, 0.5195], ["C", 0.8333, 0.8333, 0.5195], ["C", 0.6667, 1.0, 0.5195], ["C", 0.8333, 0.3333, 0.5195], ["C", 0.0, 0.6667, 0.5195], ["C", 0.0, 0.1667, 0.5195], ["Si", 0.1667, 0.5, 0.479], ["Si", 0.3333, 0.8333, 0.479], ["Si", 0.1667, 1.0, 0.479], ["Si", 0.3333, 0.3333, 0.479], ["Si", 0.5, 0.6667, 0.479], ["Si", 0.5, 0.1667, 0.479], ["Si", 0.6667, 0.5, 0.479], ["Si", 0.8333, 0.8333, 0.479], ["Si", 0.6667, 1.0, 0.479], ["Si", 0.8333, 0.3333, 0.479], ["Si", 0.0, 0.6667, 0.479], ["Si", 0.0, 0.1667, 0.479], ["C", 0.1667, 0.6667, 0.4655], ["C", 0.3333, 0.0, 0.4655], ["C", 0.1667, 0.1667, 0.4655], ["C", 0.3333, 0.5, 0.4655], ["C", 0.5, 0.8333, 0.4655], ["C", 0.5, 0.3333, 0.4655], ["C", 0.6667, 0.6667, 0.4655], ["C", 0.8333, 0.0, 0.4655], ["C", 0.6667, 0.1667, 0.4655], ["C", 0.8333, 0.5, 0.4655], ["C", 0.0, 0.8333, 0.4655], ["C", 0.0, 0.3333, 0.4655], ["Si", 0.1667, 0.6667, 0.4251], ["Si", 0.3333, 0.0, 0.4251], ["Si", 0.1667, 0.1667, 0.4251], ["Si", 0.3333, 0.5, 0.4251], ["Si", 0.5, 0.8333, 0.4251], ["Si", 0.5, 0.3333, 0.4251], ["Si", 0.6667, 0.6667, 0.4251], ["Si", 0.8333, 0.0, 0.4251], ["Si", 0.6667, 0.1667, 0.4251], ["Si", 0.8333, 0.5, 0.4251], ["Si", 0.0, 0.8333, 0.4251], ["Si", 0.0, 0.3333, 0.4251], ["C", 1.0, 0.5, 0.4117], ["C", 0.1667, 0.8333, 0.4117], ["C", 0.0, 0.0, 0.4117], ["C", 0.1667, 0.3333, 0.4117], ["C", 0.3333, 0.6667, 0.4117], ["C", 0.3333, 0.1667, 0.4117], ["C", 0.5, 0.5, 0.4117], ["C", 0.6667, 0.8333, 0.4117], ["C", 0.5, 1.0, 0.4117], ["C", 0.6667, 0.3333, 0.4117], ["C", 0.8333, 0.6667, 0.4117], ["C", 0.8333, 0.1667, 0.4117], ["Si", 1.0, 0.5, 0.3711], ["Si", 0.1667, 0.8333, 0.3711], ["Si", 0.0, 0.0, 0.3711], ["Si", 0.1667, 0.3333, 0.3711], ["Si", 0.3333, 0.6667, 0.3711], ["Si", 0.3333, 0.1667, 0.3711], ["Si", 0.5, 0.5, 0.3711], ["Si", 0.6667, 0.8333, 0.3711], ["Si", 0.5, 1.0, 0.3711], ["Si", 0.6667, 0.3333, 0.3711], ["Si", 0.8333, 0.6667, 0.3711], ["Si", 0.8333, 0.1667, 0.3711], ["C", 0.1667, 0.6667, 0.3576], ["C", 0.3333, 0.0, 0.3576], ["C", 0.1667, 0.1667, 0.3576], ["C", 0.3333, 0.5, 0.3576], ["C", 0.5, 0.8333, 0.3576], ["C", 0.5, 0.3333, 0.3576], ["C", 0.6667, 0.6667, 0.3576], ["C", 0.8333, 0.0, 0.3576], ["C", 0.6667, 0.1667, 0.3576], ["C", 0.8333, 0.5, 0.3576], ["C", 0.0, 0.8333, 0.3576], ["C", 0.0, 0.3333, 0.3576], ["H", 0.1667, 0.6667, 0.3347], ["H", 0.3333, 0.0, 0.3347], ["H", 0.1667, 0.1667, 0.3347], ["H", 0.3333, 0.5, 0.3347], ["H", 0.5, 0.8333, 0.3347], ["H", 0.5, 0.3333, 0.3347], ["H", 0.6667, 0.6667, 0.3347], ["H", 0.8333, 0.0, 0.3347], ["H", 0.6667, 0.1667, 0.3347], ["H", 0.8333, 0.5, 0.3347], ["H", 0.0, 0.8333, 0.3347], ["H", 0.0, 0.3333, 0.3347], ["Si", 0.0026, 0.4999, 0.9981], ["Si", 0.1679, 0.8345, 0.9992], ["Si", 0.9996, 0.997, 0.9997], ["Si", 0.1697, 0.3356, 0.0011], ["Si", 0.3347, 0.6691, 0.9997], ["Si", 0.341, 0.1666, 0.9989], ["Si", 0.5036, 0.501, 0.9992], ["Si", 0.671, 0.8337, 0.9989], ["Si", 0.5025, 0.9974, 0.0006], ["Si", 0.6701, 0.3337, 0.0005], ["Si", 0.8347, 0.6647, 0.0009], ["Si", 0.8404, 0.1671, 0.0015], ["C", 0.167, 0.667, 0.0128], ["C", 0.3361, 0.9999, 0.0133], ["C", 0.1701, 0.1658, 0.0121], ["C", 0.3364, 0.5019, 0.0132], ["C", 0.5033, 0.8321, 0.0135], ["C", 0.5031, 0.3338, 0.0132], ["C", 0.669, 0.667, 0.0132], ["C", 0.836, 0.9989, 0.014], ["C", 0.6701, 0.1663, 0.0132], ["C", 0.8367, 0.4995, 0.0135], ["C", 0.001, 0.8328, 0.0134], ["C", 0.004, 0.336, 0.0139], ["Si", 0.1665, 0.6666, 0.0534], ["Si", 0.3337, 1.0, 0.0537], ["Si", 0.1673, 0.1663, 0.0534], ["Si", 0.334, 0.5007, 0.0537], ["Si", 0.5005, 0.8329, 0.0538], ["Si", 0.5003, 0.3334, 0.0537], ["Si", 0.6668, 0.6668, 0.0537], ["Si", 0.8337, 0.9994, 0.0541], ["Si", 0.667, 0.1666, 0.0539], ["Si", 0.8342, 0.5, 0.0539], ["Si", 0.0001, 0.8333, 0.0538], ["Si", 0.0009, 0.3345, 0.0541], ["C", 0.1667, 0.5, 0.0673], ["C", 0.3333, 0.8333, 0.0673], ["C", 0.1667, 1.0, 0.0673], ["C", 0.3333, 0.3333, 0.0673], ["C", 0.5, 0.6667, 0.0673], ["C", 0.5, 0.1667, 0.0673], ["C", 0.6667, 0.5, 0.0673], ["C", 0.8333, 0.8333, 0.0673], ["C", 0.6667, 1.0, 0.0673], ["C", 0.8333, 0.3333, 0.0673], ["C", 0.0, 0.6667, 0.0673], ["C", 0.0, 0.1667, 0.0673], ["Si", 0.1667, 0.5, 0.1078], ["Si", 0.3333, 0.8333, 0.1078], ["Si", 0.1667, 1.0, 0.1078], ["Si", 0.3333, 0.3333, 0.1078], ["Si", 0.5, 0.6667, 0.1078], ["Si", 0.5, 0.1667, 0.1078], ["Si", 0.6667, 0.5, 0.1078], ["Si", 0.8333, 0.8333, 0.1078], ["Si", 0.6667, 1.0, 0.1078], ["Si", 0.8333, 0.3333, 0.1078], ["Si", 0.0, 0.6667, 0.1078], ["Si", 0.0, 0.1667, 0.1078], ["C", 0.1667, 0.6667, 0.1213], ["C", 0.3333, 0.0, 0.1213], ["C", 0.1667, 0.1667, 0.1213], ["C", 0.3333, 0.5, 0.1213], ["C", 0.5, 0.8333, 0.1213], ["C", 0.5, 0.3333, 0.1213], ["C", 0.6667, 0.6667, 0.1213], ["C", 0.8333, 0.0, 0.1213], ["C", 0.6667, 0.1667, 0.1213], ["C", 0.8333, 0.5, 0.1213], ["C", 0.0, 0.8333, 0.1213], ["C", 0.0, 0.3333, 0.1213], ["Si", 0.1667, 0.6667, 0.1618], ["Si", 0.3333, 0.0, 0.1618], ["Si", 0.1667, 0.1667, 0.1618], ["Si", 0.3333, 0.5, 0.1618], ["Si", 0.5, 0.8333, 0.1618], ["Si", 0.5, 0.3333, 0.1618], ["Si", 0.6667, 0.6667, 0.1618], ["Si", 0.8333, 0.0, 0.1618], ["Si", 0.6667, 0.1667, 0.1618], ["Si", 0.8333, 0.5, 0.1618], ["Si", 0.0, 0.8333, 0.1618], ["Si", 0.0, 0.3333, 0.1618], ["C", 1.0, 0.5, 0.1751], ["C", 0.1667, 0.8333, 0.1751], ["C", 0.0, 0.0, 0.1751], ["C", 0.1667, 0.3333, 0.1751], ["C", 0.3333, 0.6667, 0.1751], ["C", 0.3333, 0.1667, 0.1751], ["C", 0.5, 0.5, 0.1751], ["C", 0.6667, 0.8333, 0.1751], ["C", 0.5, 1.0, 0.1751], ["C", 0.6667, 0.3333, 0.1751], ["C", 0.8333, 0.6667, 0.1751], ["C", 0.8333, 0.1667, 0.1751], ["Si", 1.0, 0.5, 0.2157], ["Si", 0.1667, 0.8333, 0.2157], ["Si", 0.0, 0.0, 0.2157], ["Si", 0.1667, 0.3333, 0.2157], ["Si", 0.3333, 0.6667, 0.2157], ["Si", 0.3333, 0.1667, 0.2157], ["Si", 0.5, 0.5, 0.2157], ["Si", 0.6667, 0.8333, 0.2157], ["Si", 0.5, 1.0, 0.2157], ["Si", 0.6667, 0.3333, 0.2157], ["Si", 0.8333, 0.6667, 0.2157], ["Si", 0.8333, 0.1667, 0.2157], ["C", 0.1667, 0.6667, 0.2292], ["C", 0.3333, 0.0, 0.2292], ["C", 0.1667, 0.1667, 0.2292], ["C", 0.3333, 0.5, 0.2292], ["C", 0.5, 0.8333, 0.2292], ["C", 0.5, 0.3333, 0.2292], ["C", 0.6667, 0.6667, 0.2292], ["C", 0.8333, 0.0, 0.2292], ["C", 0.6667, 0.1667, 0.2292], ["C", 0.8333, 0.5, 0.2292], ["C", 0.0, 0.8333, 0.2292], ["C", 0.0, 0.3333, 0.2292], ["H", 0.1667, 0.6667, 0.2521], ["H", 0.3333, 0.0, 0.2521], ["H", 0.1667, 0.1667, 0.2521], ["H", 0.3333, 0.5, 0.2521], ["H", 0.5, 0.8333, 0.2521], ["H", 0.5, 0.3333, 0.2521], ["H", 0.6667, 0.6667, 0.2521], ["H", 0.8333, 0.0, 0.2521], ["H", 0.6667, 0.1667, 0.2521], ["H", 0.8333, 0.5, 0.2521], ["H", 0.0, 0.8333, 0.2521], ["H", 0.0, 0.3333, 0.2521], ["Y", 0.421, 0.5503, 0.8198], ["Ga", 0.8368, 0.5013, 0.9454], ["O", 0.2844, 0.8779, 0.8822], ["N", 0.9934, 0.591, 0.7873], ["N", 0.3319, 0.1833, 0.6267], ["O", 0.5637, 0.9773, 0.8462], ["Y", 0.6484, 0.4523, 0.8584], ["O", 0.6867, 0.8445, 0.9641], ["N", 0.517, 0.2112, 0.8577], ["O", 0.0845, 0.558, 0.8821], ["O", 0.5134, 0.0585, 0.9134], ["N", 0.8824, 0.2525, 0.7858], ["Y", 0.9486, 0.288, 0.8765], ["Ga", 0.2812, 0.6973, 0.8784], ["Y", 0.2441, 0.2788, 0.8743], ["N", 0.6649, 0.9167, 0.7944], ["O", 0.9971, 0.9898, 0.9642], ["Y", 0.6661, 0.9903, 0.6506], ["Ga", 0.1437, 0.0222, 0.6382], ["Ga", 0.7284, 0.7953, 0.7748], ["O", 0.3776, 0.3341, 0.9145], ["Ga", 0.394, 0.5986, 0.7584], ["N", 0.6612, 0.3362, 0.624], ["Y", 0.0791, 0.5445, 0.8281], ["O", 0.2673, 0.4352, 0.737], ["O", 0.9966, 0.7753, 0.9032], ["Ga", 0.7333, 0.0766, 0.7696], ["Y", 0.2685, 0.7726, 0.6468], ["Ga", 0.8206, 0.4936, 0.6409], ["N", 0.9926, 0.4894, 0.9609], ["Y", 0.001, 0.3079, 0.6416], ["O", 0.8716, 0.7774, 0.7969], ["Ga", 0.9437, 0.5541, 0.6996], ["Y", 0.8605, 0.8162, 0.9326], ["O", 0.2469, 0.9196, 0.8156], ["O", 0.0426, 0.1208, 0.7242], ["O", 0.4168, 0.7232, 0.7289], ["O", 0.6309, 0.818, 0.6832], ["O", 0.8568, 0.1666, 0.9668], ["Y", 0.2143, 0.9004, 0.7055], ["O", 0.5321, 0.1073, 0.7879], ["N", 0.4824, 0.9976, 0.6258], ["N", 0.5285, 0.3267, 0.7383], ["N", 0.6345, 0.7281, 0.8486], ["Ga", 0.5845, 0.384, 0.6973], ["O", 0.3078, 0.638, 0.789], ["N", 0.4164, 0.7099, 0.9053], ["O", 0.5015, 0.5012, 0.9646], ["N", 0.1387, 0.66, 0.6894], ["O", 0.1979, 0.3564, 0.6193], ["Ga", 0.9293, 0.4235, 0.7648], ["Ga", 0.549, 0.4292, 0.7747], ["O", 0.6628, 0.8249, 0.6222], ["Ga", 0.8172, 0.2162, 0.7112], ["O", 0.3405, 0.6603, 0.6222], ["O", 0.1245, 0.3369, 0.9125], ["Ga", 0.8361, 0.5937, 0.8065], ["Ga", 0.4748, 0.0382, 0.8741], ["Y", 0.7058, 0.2125, 0.8226], ["O", 0.6752, 0.3401, 0.9651], ["O", 0.1174, 0.0637, 0.8975], ["Y", 0.4175, 0.864, 0.807], ["Y", 0.3258, 0.8488, 0.9359], ["O", 0.3117, 0.6842, 0.8408], ["Ga", 0.9317, 0.9436, 0.7424], ["O", 0.5081, 0.2028, 0.6809], ["Ga", 0.5033, 0.1762, 0.6416], ["N", 0.8685, 0.1525, 0.679], ["Ga", 0.585, 0.7611, 0.8842], ["Ga", 0.5447, 0.8865, 0.7098], ["O", 0.0227, 0.8314, 0.733], ["Ga", 0.0358, 0.129, 0.6853], ["Y", 0.0546, 0.1877, 0.809], ["O", 0.8335, 0.6558, 0.9655], ["O", 0.3128, 0.0179, 0.7456], ["Y", 0.0942, 0.8482, 0.7779], ["N", 0.9002, 0.4018, 0.7259], ["O", 0.136, 0.3701, 0.8421], ["O", 0.4967, 0.5073, 0.622], ["O", 0.0775, 0.0508, 0.7755], ["N", 0.7745, 0.5288, 0.6802], ["N", 0.9886, 0.0326, 0.6249], ["N", 0.9974, 0.5107, 0.6268], ["Ga", 0.7113, 0.9186, 0.8345], ["O", 0.5043, 0.9896, 0.9656], ["O", 0.1651, 0.3386, 0.9655], ["Y", 0.6575, 0.6622, 0.6549], ["O", 0.1553, 0.8593, 0.6225], ["O", 0.818, 0.6588, 0.6228], ["O", 0.7396, 0.8902, 0.9064], ["O", 0.8077, 0.1566, 0.6196], ["O", 0.4357, 0.4189, 0.8525], ["O", 0.8555, 0.3834, 0.8497], ["Y", 0.6872, 0.0231, 0.9356], ["Y", 0.102, 0.906, 0.8638], ["N", 0.6474, 0.0695, 0.7326], ["N", 0.5618, 0.6129, 0.775], ["Y", 0.2603, 0.2269, 0.7471], ["O", 0.4677, 0.4679, 0.6779], ["O", 0.352, 0.1685, 0.9635], ["N", 0.656, 0.4216, 0.8087], ["O", 0.8339, 0.236, 0.9161], ["O", 0.18, 0.3218, 0.6729], ["O", 0.168, 0.1128, 0.8397], ["Y", 0.1731, 0.1614, 0.9385], ["Ga", 0.9316, 0.5961, 0.8867], ["O", 0.3332, 0.6751, 0.9646], ["Y", 0.2823, 0.5383, 0.6982], ["Y", 0.3782, 0.1776, 0.8173], ["Ga", 0.3425, 0.3568, 0.645], ["O", 0.8647, 0.105, 0.8427], ["O", 0.1303, 0.0179, 0.6782], ["Y", 0.5375, 0.2771, 0.927], ["Y", 0.3524, 0.5173, 0.936], ["Ga", 0.9889, 0.3298, 0.9428], ["N", 0.754, 0.4863, 0.908], ["Ga", 0.5156, 0.1437, 0.7471], ["N", 0.337, 0.3271, 0.7905], ["O", 0.1709, 0.8424, 0.9646], ["O", 0.937, 0.6624, 0.8472], ["O", 0.4209, 0.9004, 0.6834]]}, "structure_after_r2scan": {"lattice_angstrom": [[9.228, 5.328, 0.0], [-9.228, 5.328, 0.0], [0.0, 0.0, 46.7]], "sites_fractional": [["Si", 0.9976, 0.503, 0.5898], ["Si", 0.161, 0.8383, 0.5869], ["Si", 0.9937, 0.0068, 0.5874], ["Si", 0.1738, 0.3384, 0.585], ["Si", 0.3348, 0.6663, 0.5873], ["Si", 0.3325, 0.171, 0.588], ["Si", 0.4986, 0.5025, 0.5868], ["Si", 0.6645, 0.8318, 0.5875], ["Si", 0.4933, 0.9983, 0.5888], ["Si", 0.6653, 0.3342, 0.587], ["Si", 0.829, 0.6669, 0.5879], ["Si", 0.8221, 0.1618, 0.5853], ["C", 0.1652, 0.6696, 0.5752], ["C", 0.3293, 0.0025, 0.574], ["C", 0.1674, 0.1692, 0.5728], ["C", 0.3351, 0.5036, 0.5719], ["C", 0.4989, 0.8344, 0.574], ["C", 0.4966, 0.3347, 0.5735], ["C", 0.6647, 0.6668, 0.5735], ["C", 0.8271, 0.9987, 0.5725], ["C", 0.6588, 0.1649, 0.5726], ["C", 0.8322, 0.5016, 0.5739], ["C", 0.994, 0.8358, 0.5742], ["C", 0.9983, 0.3334, 0.575], ["Si", 0.1663, 0.6672, 0.5338], ["Si", 0.333, 0.0009, 0.5334], ["Si", 0.1669, 0.1664, 0.5327], ["Si", 0.3344, 0.5011, 0.5324], ["Si", 0.5001, 0.8341, 0.5335], ["Si", 0.4995, 0.3332, 0.5331], ["Si", 0.6663, 0.6667, 0.5331], ["Si", 0.8323, 0.9993, 0.5327], ["Si", 0.6648, 0.1661, 0.5328], ["Si", 0.8336, 0.5005, 0.5334], ["Si", 0.9987, 0.8337, 0.5334], ["Si", 0.9998, 0.3338, 0.5336], ["C", 0.1667, 0.5, 0.5195], ["C", 0.3333, 0.8333, 0.5195], ["C", 0.1667, 1.0, 0.5195], ["C", 0.3333, 0.3333, 0.5195], ["C", 0.5, 0.6667, 0.5195], ["C", 0.5, 0.1667, 0.5195], ["C", 0.6667, 0.5, 0.5195], ["C", 0.8333, 0.8333, 0.5195], ["C", 0.6667, 1.0, 0.5195], ["C", 0.8333, 0.3333, 0.5195], ["C", 0.0, 0.6667, 0.5195], ["C", 0.0, 0.1667, 0.5195], ["Si", 0.1667, 0.5, 0.479], ["Si", 0.3333, 0.8333, 0.479], ["Si", 0.1667, 1.0, 0.479], ["Si", 0.3333, 0.3333, 0.479], ["Si", 0.5, 0.6667, 0.479], ["Si", 0.5, 0.1667, 0.479], ["Si", 0.6667, 0.5, 0.479], ["Si", 0.8333, 0.8333, 0.479], ["Si", 0.6667, 1.0, 0.479], ["Si", 0.8333, 0.3333, 0.479], ["Si", 0.0, 0.6667, 0.479], ["Si", 0.0, 0.1667, 0.479], ["C", 0.1667, 0.6667, 0.4655], ["C", 0.3333, 0.0, 0.4655], ["C", 0.1667, 0.1667, 0.4655], ["C", 0.3333, 0.5, 0.4655], ["C", 0.5, 0.8333, 0.4655], ["C", 0.5, 0.3333, 0.4655], ["C", 0.6667, 0.6667, 0.4655], ["C", 0.8333, 0.0, 0.4655], ["C", 0.6667, 0.1667, 0.4655], ["C", 0.8333, 0.5, 0.4655], ["C", 0.0, 0.8333, 0.4655], ["C", 0.0, 0.3333, 0.4655], ["Si", 0.1667, 0.6667, 0.4251], ["Si", 0.3333, 0.0, 0.4251], ["Si", 0.1667, 0.1667, 0.4251], ["Si", 0.3333, 0.5, 0.4251], ["Si", 0.5, 0.8333, 0.4251], ["Si", 0.5, 0.3333, 0.4251], ["Si", 0.6667, 0.6667, 0.4251], ["Si", 0.8333, 0.0, 0.4251], ["Si", 0.6667, 0.1667, 0.4251], ["Si", 0.8333, 0.5, 0.4251], ["Si", 0.0, 0.8333, 0.4251], ["Si", 0.0, 0.3333, 0.4251], ["C", 1.0, 0.5, 0.4117], ["C", 0.1667, 0.8333, 0.4117], ["C", 0.0, 0.0, 0.4117], ["C", 0.1667, 0.3333, 0.4117], ["C", 0.3333, 0.6667, 0.4117], ["C", 0.3333, 0.1667, 0.4117], ["C", 0.5, 0.5, 0.4117], ["C", 0.6667, 0.8333, 0.4117], ["C", 0.5, 1.0, 0.4117], ["C", 0.6667, 0.3333, 0.4117], ["C", 0.8333, 0.6667, 0.4117], ["C", 0.8333, 0.1667, 0.4117], ["Si", 1.0, 0.5, 0.3711], ["Si", 0.1667, 0.8333, 0.3711], ["Si", 0.0, 0.0, 0.3711], ["Si", 0.1667, 0.3333, 0.3711], ["Si", 0.3333, 0.6667, 0.3711], ["Si", 0.3333, 0.1667, 0.3711], ["Si", 0.5, 0.5, 0.3711], ["Si", 0.6667, 0.8333, 0.3711], ["Si", 0.5, 1.0, 0.3711], ["Si", 0.6667, 0.3333, 0.3711], ["Si", 0.8333, 0.6667, 0.3711], ["Si", 0.8333, 0.1667, 0.3711], ["C", 0.1667, 0.6667, 0.3576], ["C", 0.3333, 0.0, 0.3576], ["C", 0.1667, 0.1667, 0.3576], ["C", 0.3333, 0.5, 0.3576], ["C", 0.5, 0.8333, 0.3576], ["C", 0.5, 0.3333, 0.3576], ["C", 0.6667, 0.6667, 0.3576], ["C", 0.8333, 0.0, 0.3576], ["C", 0.6667, 0.1667, 0.3576], ["C", 0.8333, 0.5, 0.3576], ["C", 0.0, 0.8333, 0.3576], ["C", 0.0, 0.3333, 0.3576], ["H", 0.1667, 0.6667, 0.3347], ["H", 0.3333, 0.0, 0.3347], ["H", 0.1667, 0.1667, 0.3347], ["H", 0.3333, 0.5, 0.3347], ["H", 0.5, 0.8333, 0.3347], ["H", 0.5, 0.3333, 0.3347], ["H", 0.6667, 0.6667, 0.3347], ["H", 0.8333, 0.0, 0.3347], ["H", 0.6667, 0.1667, 0.3347], ["H", 0.8333, 0.5, 0.3347], ["H", 0.0, 0.8333, 0.3347], ["H", 0.0, 0.3333, 0.3347], ["Si", 0.0018, 0.4974, 0.9974], ["Si", 0.1677, 0.833, 0.9989], ["Si", 0.9995, 0.9964, 0.0001], ["Si", 0.1685, 0.3339, 0.0011], ["Si", 0.3346, 0.6667, 0.9995], ["Si", 0.3408, 0.1645, 0.9995], ["Si", 0.5028, 0.4994, 0.9992], ["Si", 0.6715, 0.8324, 0.9988], ["Si", 0.5028, 0.9963, 0.0002], ["Si", 0.6696, 0.3326, 0.0005], ["Si", 0.8342, 0.6632, 0.9998], ["Si", 0.8385, 0.1648, 0.0013], ["C", 0.1663, 0.6648, 0.0125], ["C", 0.3357, 0.9974, 0.0134], ["C", 0.17, 0.1648, 0.0124], ["C", 0.3355, 0.5001, 0.0133], ["C", 0.5029, 0.8305, 0.0132], ["C", 0.5027, 0.3324, 0.0134], ["C", 0.6689, 0.6652, 0.013], ["C", 0.8353, 0.9977, 0.0142], ["C", 0.6691, 0.1649, 0.0132], ["C", 0.8365, 0.4986, 0.0131], ["C", 0.0003, 0.8308, 0.0131], ["C", 0.0025, 0.3337, 0.0138], ["Si", 0.1663, 0.6662, 0.0531], ["Si", 0.3339, 0.9995, 0.0536], ["Si", 0.1675, 0.1664, 0.0534], ["Si", 0.334, 0.5006, 0.0537], ["Si", 0.5006, 0.8328, 0.0535], ["Si", 0.5006, 0.3334, 0.0537], ["Si", 0.6672, 0.6667, 0.0534], ["Si", 0.8336, 0.9993, 0.054], ["Si", 0.6669, 0.1664, 0.0537], ["Si", 0.8345, 0.5002, 0.0535], ["Si", 1.0, 0.8328, 0.0536], ["Si", 0.0007, 0.3343, 0.0539], ["C", 0.1667, 0.5, 0.0673], ["C", 0.3333, 0.8333, 0.0673], ["C", 0.1667, 1.0, 0.0673], ["C", 0.3333, 0.3333, 0.0673], ["C", 0.5, 0.6667, 0.0673], ["C", 0.5, 0.1667, 0.0673], ["C", 0.6667, 0.5, 0.0673], ["C", 0.8333, 0.8333, 0.0673], ["C", 0.6667, 1.0, 0.0673], ["C", 0.8333, 0.3333, 0.0673], ["C", 0.0, 0.6667, 0.0673], ["C", 0.0, 0.1667, 0.0673], ["Si", 0.1667, 0.5, 0.1078], ["Si", 0.3333, 0.8333, 0.1078], ["Si", 0.1667, 1.0, 0.1078], ["Si", 0.3333, 0.3333, 0.1078], ["Si", 0.5, 0.6667, 0.1078], ["Si", 0.5, 0.1667, 0.1078], ["Si", 0.6667, 0.5, 0.1078], ["Si", 0.8333, 0.8333, 0.1078], ["Si", 0.6667, 1.0, 0.1078], ["Si", 0.8333, 0.3333, 0.1078], ["Si", 0.0, 0.6667, 0.1078], ["Si", 0.0, 0.1667, 0.1078], ["C", 0.1667, 0.6667, 0.1213], ["C", 0.3333, 0.0, 0.1213], ["C", 0.1667, 0.1667, 0.1213], ["C", 0.3333, 0.5, 0.1213], ["C", 0.5, 0.8333, 0.1213], ["C", 0.5, 0.3333, 0.1213], ["C", 0.6667, 0.6667, 0.1213], ["C", 0.8333, 0.0, 0.1213], ["C", 0.6667, 0.1667, 0.1213], ["C", 0.8333, 0.5, 0.1213], ["C", 0.0, 0.8333, 0.1213], ["C", 0.0, 0.3333, 0.1213], ["Si", 0.1667, 0.6667, 0.1618], ["Si", 0.3333, 0.0, 0.1618], ["Si", 0.1667, 0.1667, 0.1618], ["Si", 0.3333, 0.5, 0.1618], ["Si", 0.5, 0.8333, 0.1618], ["Si", 0.5, 0.3333, 0.1618], ["Si", 0.6667, 0.6667, 0.1618], ["Si", 0.8333, 0.0, 0.1618], ["Si", 0.6667, 0.1667, 0.1618], ["Si", 0.8333, 0.5, 0.1618], ["Si", 0.0, 0.8333, 0.1618], ["Si", 0.0, 0.3333, 0.1618], ["C", 1.0, 0.5, 0.1751], ["C", 0.1667, 0.8333, 0.1751], ["C", 0.0, 0.0, 0.1751], ["C", 0.1667, 0.3333, 0.1751], ["C", 0.3333, 0.6667, 0.1751], ["C", 0.3333, 0.1667, 0.1751], ["C", 0.5, 0.5, 0.1751], ["C", 0.6667, 0.8333, 0.1751], ["C", 0.5, 1.0, 0.1751], ["C", 0.6667, 0.3333, 0.1751], ["C", 0.8333, 0.6667, 0.1751], ["C", 0.8333, 0.1667, 0.1751], ["Si", 1.0, 0.5, 0.2157], ["Si", 0.1667, 0.8333, 0.2157], ["Si", 0.0, 0.0, 0.2157], ["Si", 0.1667, 0.3333, 0.2157], ["Si", 0.3333, 0.6667, 0.2157], ["Si", 0.3333, 0.1667, 0.2157], ["Si", 0.5, 0.5, 0.2157], ["Si", 0.6667, 0.8333, 0.2157], ["Si", 0.5, 1.0, 0.2157], ["Si", 0.6667, 0.3333, 0.2157], ["Si", 0.8333, 0.6667, 0.2157], ["Si", 0.8333, 0.1667, 0.2157], ["C", 0.1667, 0.6667, 0.2292], ["C", 0.3333, 0.0, 0.2292], ["C", 0.1667, 0.1667, 0.2292], ["C", 0.3333, 0.5, 0.2292], ["C", 0.5, 0.8333, 0.2292], ["C", 0.5, 0.3333, 0.2292], ["C", 0.6667, 0.6667, 0.2292], ["C", 0.8333, 0.0, 0.2292], ["C", 0.6667, 0.1667, 0.2292], ["C", 0.8333, 0.5, 0.2292], ["C", 0.0, 0.8333, 0.2292], ["C", 0.0, 0.3333, 0.2292], ["H", 0.1667, 0.6667, 0.2521], ["H", 0.3333, 0.0, 0.2521], ["H", 0.1667, 0.1667, 0.2521], ["H", 0.3333, 0.5, 0.2521], ["H", 0.5, 0.8333, 0.2521], ["H", 0.5, 0.3333, 0.2521], ["H", 0.6667, 0.6667, 0.2521], ["H", 0.8333, 0.0, 0.2521], ["H", 0.6667, 0.1667, 0.2521], ["H", 0.8333, 0.5, 0.2521], ["H", 0.0, 0.8333, 0.2521], ["H", 0.0, 0.3333, 0.2521], ["Y", 0.4107, 0.5347, 0.8225], ["Ga", 0.8342, 0.4957, 0.9445], ["O", 0.2791, 0.862, 0.8829], ["N", 0.9844, 0.5648, 0.7865], ["N", 0.3316, 0.1779, 0.6268], ["O", 0.5655, 0.9972, 0.8448], ["Y", 0.6309, 0.4232, 0.8606], ["O", 0.688, 0.8423, 0.9642], ["N", 0.4522, 0.1928, 0.8636], ["O", 0.0852, 0.5411, 0.8804], ["O", 0.5158, 0.0467, 0.9127], ["N", 0.8839, 0.2278, 0.7816], ["Y", 0.962, 0.2783, 0.8755], ["Ga", 0.2822, 0.6851, 0.8794], ["Y", 0.2651, 0.2557, 0.8749], ["N", 0.6621, 0.9066, 0.7946], ["O", 0.9983, 0.9916, 0.9649], ["Y", 0.6549, 0.9782, 0.6515], ["Ga", 0.1457, 0.0147, 0.6378], ["Ga", 0.7162, 0.7713, 0.78], ["O", 0.378, 0.3191, 0.9166], ["Ga", 0.3899, 0.584, 0.7587], ["N", 0.659, 0.3321, 0.6235], ["Y", 0.0883, 0.5388, 0.8278], ["O", 0.2485, 0.4103, 0.7428], ["O", 0.9873, 0.7447, 0.9027], ["Ga", 0.7526, 0.0438, 0.765], ["Y", 0.2591, 0.757, 0.6476], ["Ga", 0.8195, 0.4909, 0.6413], ["N", 0.9903, 0.4835, 0.96], ["Y", 0.9959, 0.2951, 0.6411], ["O", 0.8661, 0.7531, 0.7959], ["Ga", 0.9311, 0.547, 0.6999], ["Y", 0.884, 0.8253, 0.9315], ["O", 0.234, 0.888, 0.815], ["O", 0.0535, 0.1148, 0.7242], ["O", 0.3882, 0.6913, 0.7275], ["O", 0.6208, 0.8047, 0.683], ["O", 0.8518, 0.1628, 0.9665], ["Y", 0.2032, 0.8906, 0.7054], ["O", 0.5187, 0.0914, 0.7887], ["N", 0.4784, 0.9907, 0.6254], ["N", 0.5267, 0.306, 0.7391], ["N", 0.6297, 0.732, 0.8468], ["Ga", 0.5788, 0.3635, 0.6976], ["O", 0.3081, 0.628, 0.7896], ["N", 0.4224, 0.7078, 0.9059], ["O", 0.4986, 0.4975, 0.9648], ["N", 0.1234, 0.6578, 0.6899], ["O", 0.1969, 0.3515, 0.6197], ["Ga", 0.9335, 0.4038, 0.7633], ["Ga", 0.5436, 0.4074, 0.7773], ["O", 0.6681, 0.824, 0.6226], ["Ga", 0.804, 0.1954, 0.7103], ["O", 0.3404, 0.6574, 0.6219], ["O", 0.1327, 0.3295, 0.9121], ["Ga", 0.8341, 0.5721, 0.8086], ["Ga", 0.464, 0.0308, 0.8744], ["Y", 0.7222, 0.2058, 0.8174], ["O", 0.6751, 0.3386, 0.9653], ["O", 0.1051, 0.0367, 0.9008], ["Y", 0.4198, 0.8525, 0.8075], ["Y", 0.3263, 0.8403, 0.9363], ["O", 0.3176, 0.6784, 0.8416], ["Ga", 0.9353, 0.943, 0.7442], ["O", 0.5333, 0.1898, 0.6804], ["Ga", 0.503, 0.1678, 0.6415], ["N", 0.8655, 0.1382, 0.6783], ["Ga", 0.5861, 0.7498, 0.8839], ["Ga", 0.5217, 0.858, 0.7093], ["O", 0.0078, 0.8185, 0.7327], ["Ga", 0.0349, 0.1227, 0.6859], ["Y", 0.0642, 0.178, 0.8093], ["O", 0.8347, 0.654, 0.9642], ["O", 0.3065, 0.9941, 0.7458], ["Y", 0.086, 0.8218, 0.7771], ["N", 0.9282, 0.3909, 0.7227], ["O", 0.1508, 0.3666, 0.8393], ["O", 0.4935, 0.5015, 0.622], ["O", 0.0772, 0.0317, 0.7758], ["N", 0.7664, 0.5171, 0.6805], ["N", 0.0011, 0.0421, 0.6232], ["N", 0.9926, 0.501, 0.627], ["Ga", 0.7124, 0.921, 0.8348], ["O", 0.5056, 0.9895, 0.9651], ["O", 0.163, 0.3363, 0.9656], ["Y", 0.6467, 0.6469, 0.6564], ["O", 0.1529, 0.8521, 0.6226], ["O", 0.816, 0.6543, 0.6233], ["O", 0.7443, 0.8759, 0.9058], ["O", 0.7994, 0.1468, 0.6197], ["O", 0.448, 0.4527, 0.8613], ["O", 0.8568, 0.3653, 0.8486], ["Y", 0.6884, 0.0102, 0.9348], ["Y", 0.0942, 0.8848, 0.8652], ["N", 0.6382, 0.0466, 0.7318], ["N", 0.5544, 0.5915, 0.775], ["Y", 0.2639, 0.2134, 0.7488], ["O", 0.4706, 0.4362, 0.6766], ["O", 0.3515, 0.1623, 0.9644], ["N", 0.6522, 0.4, 0.8106], ["O", 0.8427, 0.2196, 0.9145], ["O", 0.1741, 0.3199, 0.674], ["O", 0.1548, 0.0873, 0.8401], ["Y", 0.1753, 0.1606, 0.9395], ["Ga", 0.9241, 0.5674, 0.8853], ["O", 0.3319, 0.6688, 0.9643], ["Y", 0.1918, 0.4926, 0.7067], ["Y", 0.3644, 0.1364, 0.8172], ["Ga", 0.3396, 0.3511, 0.6455], ["O", 0.8703, 0.1027, 0.8407], ["O", 0.1259, 0.0105, 0.6771], ["Y", 0.5324, 0.2567, 0.9284], ["Y", 0.3534, 0.51, 0.9352], ["Ga", 0.9878, 0.3227, 0.9425], ["N", 0.7485, 0.4564, 0.9067], ["Ga", 0.5111, 0.1207, 0.7483], ["N", 0.3365, 0.3023, 0.7935], ["O", 0.17, 0.8394, 0.9642], ["O", 0.9359, 0.6451, 0.8463], ["O", 0.4068, 0.8877, 0.6833]]}, "definitions": "The barrier for holes is the channel's valence edge less the insulator's, and that for electrons is the insulator's conduction edge less the channel's. By our own rule, the glass's valence edge passes over one filled level for every 20 anions, which in oxides usually puts it 0.2 to 0.7 eV under the highest, and with nitrogen can put it further. Its conduction edge passes over up to as many empty levels that are spread over fewer than ten atoms.", "run_times": ["r²SCAN and HSE06 on the channel's crystal (8 atoms): 8 s on 16 vCPUs (Intel Xeon).", "melt, quench and vibrations of the glass with PET-MAD, 6 runs (115 atoms): 844 to 1,939 s each on 4 vCPUs (AMD EPYC, Intel Xeon).", "r²SCAN relaxation of the glass in the DFT code, 6 runs (115 atoms): 233 to 443 s each on 16 vCPUs (Intel Xeon).", "levels of the glass in the DFT code, once with HSE06 and twice with dielectric-dependent PBE0, 6 runs (115 atoms): 599 to 1,135 s each on 16 vCPUs (Intel Xeon).", "melt and quench of the insulator on the channel with PET-MAD, 10 runs (289 atoms): 1,073 to 1,561 s each on 16 vCPUs (AMD EPYC).", "r²SCAN relaxation of the stack in the DFT code, 10 runs (385 atoms): 336 to 670 s each on 16 vCPUs (Intel Xeon)."]}